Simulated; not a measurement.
{"formula": "Rb6AlS4", "space_group": "P6_3mc", "property": "electric field gradients and quadrupole couplings", "method": {"name": "r²SCAN+rVV10", "program": "dft", "known_error": "In our tests on 74 crystals, none a known magnet or with a U, 83 quadrupole couplings lay typically 10% from the measured ones, but small ones can be far off, and in four salts with nearly degenerate d orbitals Fe's Mössbauer splittings were mostly 1.6 to 3 times too large."}, "notes": ["The gradients are for atoms at rest. Vzz is the tensor's principal value of largest size. A coupling is the size of eQVzz/h, for the isotope's tabulated quadrupole moment Q (Stone, IAEA, INDC(NDS)-0833, 2021). A site's number counts its element's sites in the structure's order.", "The gradients are those of the magnetic state, whose order, uneven filling of the orbitals or slight distortion can give a site a gradient or an asymmetry that the structure's symmetry forbids. Where it makes a site's atoms differ, the largest is given. An NQR line leaves out the hyperfine field of that order, which would split it.", "The remaining notes are on the crystal's structure and ground state.", "r²SCAN+rVV10 can choose the wrong magnetic order, or give one to a crystal that really has none."], "caution": "Some of these results are doubtful; see the notes after them.", "values": {"sites": {"Rb1": {"Vzz_1e21_V_per_m2": 3.36, "asymmetry": 0.97, "isotope": "87Rb", "quadrupole_coupling_size_MHz": 10.8, "highest_NQR_line_MHz": 6.22}, "Rb2": {"Vzz_1e21_V_per_m2": -6.15, "asymmetry": 0.05, "isotope": "87Rb", "quadrupole_coupling_size_MHz": 19.9, "highest_NQR_line_MHz": 9.93}, "Al": {"Vzz_1e21_V_per_m2": 0.36, "asymmetry": 0.01, "Vzz_axis": "along c (towards a neighbouring S)", "isotope": "27Al", "quadrupole_coupling_size_MHz": 1.27, "highest_NQR_line_MHz": 0.382}, "S1": {"Vzz_1e21_V_per_m2": 4.6, "asymmetry": 0.0, "isotope": "33S", "quadrupole_coupling_size_MHz": 7.73, "highest_NQR_line_MHz": 3.86}, "S2": {"Vzz_1e21_V_per_m2": 5.47, "asymmetry": 0.08, "isotope": "33S", "quadrupole_coupling_size_MHz": 9.17, "highest_NQR_line_MHz": 4.59}}}, "structure": {"cell": {"a": 10.324, "c": 7.821}, "sites": [["Rb", "6c", 0.1356, 0.8644, 0], ["Rb", "6c", 0.4703, 0.5297, 0.3059], ["Al", "2b", "1/3", "2/3", 0.7016], ["S", "2b", "1/3", "2/3", -0.0033], ["S", "6c", 0.2121, 0.7879, 0.6081]], "relaxed_in": "r²SCAN+rVV10", "starting_structure": "a calculated one from the Alexandria database"}, "ground_state": {"method": "r²SCAN+rVV10", "program": "dft", "energy_above_hull_meV_per_atom": null, "magnetic_order": "antiferromagnetic"}, "notes_on_the_results": {"notes": ["By Löwdin's projections, Al's p orbital along the axis of Vzz holds 0.59 electrons, and the two across it 0.60 each on average. These counts move charge from anions to cations, so they compare only between sites with like neighbours, and to about 0.03 electron. In our tests an imbalance of under 0.2 electron followed the gradient poorly.", "Where the asymmetry is near 1, Vzz's sign and axis say little.", "The remaining notes are on the crystal's structure and ground state.", "Each spin is spread over several atoms or lies between them. The spin density's absolute value adds up to 0.70 μB per formula unit, and the moments within atomic spheres, without their signs, to 0.03. The state that counts as parallel spins has a net moment of 0.64 μB per formula unit."]}, "run_times": {"this_property": ["r²SCAN+rVV10 single point with electric field gradients (44 atoms, 126 k-points, spin-polarised): 11 min on 16 vCPUs (Intel Xeon).", "r²SCAN+rVV10 single point (44 atoms, 126 k-points, spin-polarised): 6.2 min on 16 vCPUs (Intel Xeon).", "Together these used 4.7 vCPU-hours."]}}